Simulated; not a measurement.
{"formula": "LuTl3", "space_group": "Pm-3m", "property": "optical response and colour of a metal", "method": {"name": "r²SCAN", "program": "dft", "known_error": "In our tests on 21 metals, its reflectance near 633 nm missed the measured one by 4 percentage points in the median, but by 19 to 28 in copper, TiN and AuAl₂, and in an earlier test by 38 in VN."}, "notes": ["The spectrum is that of independent particles, without local fields or spin–orbit coupling. The free electrons' damping isn't calculated, but taken as 0.1 eV. The transitions between bands are smeared by 0.1 eV, and their lifetimes, which would smooth peaks and dips, are left out.", "A reflectance is a flat surface's at normal incidence, and the colour is that of its mirror reflection in daylight. They and ε are means over polarisations. The film is free-standing and has that mean ε, and the sunlight is AM1.5G. The sphere is far smaller than the wavelength, and a value for a range is a mean over photon energy.", "The lowest plasmon is taken as the first energy at which ε₁ rises through zero with an ε₂ under 2, or under 5 if that zero is sharp. The strongest peak of energy loss can lie far higher. Over 8 eV ε₁ often grazes zero, so the plasmon can be many eV wide, and another zero could have counted. Its energy hasn't been tested against measurement."], "values": {"unscreened_plasma_energy_of_free_electrons_eV": 6.96, "lowest_plasmon_eV": 11.13, "interband_onset_eV": null, "reflectance_percent": {"450 nm": 66, "550 nm": 75, "633 nm": 80, "650 nm": 80}, "permittivity_at_633_nm": {"ε1": -22, "ε2": 15}, "interband_ε2": {"0.5 eV": 147, "0.75 eV": 59, "1 eV": 43, "1.25 eV": 34, "1.5 eV": 24, "2 eV": 14, "3 eV": 9.1, "5 eV": 4.6}, "plasmonic_quality_−ε1/ε2_at_633_nm": 1.4, "colour_CIELAB": {"L*": 89, "a*": 1, "b*": 7, "C*": 7}, "sunlight_absorbed_by_an_opaque_piece_percent": 22, "daylight_through_a_10_nm_film_percent": 25, "absorption_of_a_small_sphere_in_water_um2_per_um3": {"400 to 700 nm": 15, "700 to 1350 nm": 2.3}, "mean_interband_ε2_from_800_to_2500_nm": 52}, "structure": {"cell": {"a": 4.692}, "sites": [["Lu", "1a", 0, 0, 0], ["Tl", "3c", 0, 0.5, 0.5]], "relaxed_in": "r²SCAN", "starting_structure": "a measured one from the Crystallography Open Database"}, "ground_state": {"method": "r²SCAN", "program": "dft", "energy_above_hull_meV_per_atom": 11, "magnetic_order": "none"}, "notes_on_the_results": {"notes": ["With the transitions between bands, the lowest plasmon lies at 11.13 eV, where the mean ε₁ rises through zero and ε₂, with the free electrons' part, is 0.51.", "The mean ε₂ of the transitions between bands is already over 1 at 0.3 eV, the lowest energy that is looked at, so no onset is given. A clear window, in which it stays under 1 just above the plasmon, is looked for only where the plasmon lies under 5 eV.", "The absorption of a small sphere of it in water has no strong, clear peak between 0.5 and 5 eV, but rises to 100 μm² per μm³ by 5 eV. The sphere's plasmon needs ε₁ near −3.5 and a small ε₂."]}, "run_times": {"this_property": ["r²SCAN single point with independent-particle optics (4 atoms, 9×9×9 k-mesh, 35 empty bands): 1.8 min on 4 vCPUs (AMD EPYC)."]}}